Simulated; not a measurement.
{"formula": "Ti7TaN8", "space_group": "Fm-3m", "property": "core-level binding energy in X-ray photoemission", "of": {"line": "Ta 4f7/2"}, "method": {"name": "HSE06 without the valence electrons' spin–orbit coupling, with a core electron lifted to the Fermi level on one atom in a supercell of 64 atoms, and the valence electrons relaxed (ΔSCF)", "program": "dft", "known_error": "In our tests without moments, this calculation in HSE06 put 15 measured lines of elements past Ti too low by 0.4 to 2.8 eV, so only differences between one element's crystals should be set against measurements."}, "notes": ["By the DFT code's own estimate, its PAW data for the atom with the hole could move these energies by up to 0.25 eV.", "The energies are the calculation's own, with no measured line to set their scale. In the supercell, the DFT code's search for a lower state of the electrons was off. Satellites, vibrations and surfaces are left out."], "structure": {"cell": {"a": 8.513}, "sites": [["Ti", "4a", 0, 0, 0], ["Ti", "24d", 0, 0.25, 0.25], ["Ta", "4b", 0.5, 0.5, 0.5], ["N", "8c", 0.25, 0.25, 0.25], ["N", "24e", 0.2483, 0, 0]], "relaxed_in": "r²SCAN", "starting_structure": "an ordered model of a disordered alloy, made by putting other elements into a structure from the Materials Project or the Crystallography Open Database and relaxing it with the learned potential PET-OMat"}, "values": {"binding_energy_from_the_fermi_level_eV": 23.77, "counted_from": "the Fermi level"}, "ground_state": {"method": "r²SCAN", "program": "dft", "energy_above_hull_meV_per_atom": 30, "magnetic_order": "none"}, "notes_on_the_results": {"notes": ["The same calculation in plain r²SCAN gives 24.35 eV. Part of that difference is the core's own, and alike in all of the element's crystals."]}, "run_times": {"this_property": ["HSE06 single point (16 atoms, 6×6×6 k-mesh): 89 s on 16 vCPUs (Intel Xeon).", "HSE06 ΔSCF core-level binding energy from a ground state and a spin-polarised core-hole run (64 atoms, 54 k-points): 19 min on 32 vCPUs (AMD EPYC).", "r²SCAN single point (16 atoms, 6×6×6 k-mesh): 8 s on 4 vCPUs (AMD EPYC).", "r²SCAN ΔSCF core-level binding energy from a ground state and a spin-polarised core-hole run (64 atoms, 54 k-points): 56 s on 16 vCPUs (Intel Xeon).", "Together these used 11 vCPU-hours."]}}